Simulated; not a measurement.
{"formula": "Y(BH4)3", "space_group": "Fm-3c", "property": "phonon spectrum", "method": {"name": "harmonic phonons by finite displacements in r²SCAN", "program": "The DFT code for the forces and phonopy 4.13 for the interpolation, with our own scripts for the force constants and sums", "known_error": "In our tests of r²SCAN on insulators without moments, the highest optical frequency at Γ, without any longitudinal shift, was typically 1.3% from the measured one (91 crystals) and the entropy at 298 K 1.2% (62), with nine in ten within about 6 and 4%, but one soft polar mode was 30% too low."}, "notes": ["The force constants are from frozen waves at 6 distinct wavevectors, on a superlattice that is at least 21 Å across.", "The LO–TO splitting is from Born charges and ε∞ found by perturbation theory with r²SCAN.", "The sums over the modes are given whether or not the crystal survives to each temperature, and leave out anharmonicity and thermal expansion.", "An instability between the calculated wavevectors could be missed, as could a weak one to a uniform strain.", "The Debye temperature is that of a Debye spectrum with the same mean frequency, and can lie far from the usual one, which rests on the sound waves.", "The dispersion's lines are in the reciprocal axes of the conventional cell, and run from Γ up to the wave that doubles the primitive cell. A point with * is interpolated, which is least sure for the lowest branches, and can make a real mode imaginary. At ζ = 0 the longitudinal modes have their shift for that direction. Only the lowest and the highest modes are listed, and … stands for the rest.", "The remaining notes are on the crystal's structure and ground state.", "The gap in r²SCAN is typically 20 to 30% too narrow, by our tests."], "structure": {"cell": {"a": 10.993}, "sites": [["Y", "8b", 0, 0, 0], ["B", "24c", 0.25, 0, 0], ["H", "96i", 0, 0.0927, 0.1886]], "relaxed_in": "r²SCAN", "starting_structure": "a calculated one from the Open Quantum Materials Database"}, "values": {"has_imaginary_modes": false, "highest_frequency_cm-1": 2444, "optical_frequencies_at_gamma_cm-1": [102, 102, 102, 174, 174, 174, 198, 198, 198, 206, 206, 206, 236, 236, 236, 251, 251, 310, 310, 310, 376, 399, 399, 399, 410, 410, 490, 576, 576, 576, 590, 590, 590, 598, 598, 598, 625, 625, 625, 1123, 1123, 1126, 1126, 1126, 1139, 1139, 1139, 1144, 1148, 1148, 1148, 1150, 1150, 1150, 1150, 1150, 1150, 1203, 1203, 1203, 1224, 1224, 1261, 1355, 1355, 1355, 1363, 1364, 1364, 2350, 2350, 2350, 2354, 2357, 2357, 2383, 2383, 2383, 2392, 2392, 2411, 2411, 2411, 2411, 2411, 2411, 2418, 2418, 2418, 2435, 2435, 2435, 2444], "frequencies_at_zone_boundary_cm-1": {"X": [57, 57, 82, 84, 144, 154, 154, 185, 185, 196, 200, 200, 201, 201, 227, 227, 245, 252, 258, 298, 301, 303, 303, 339, 392, 396, 396, 410, 455, 474, 575, 583, 583, 583, 583, 590, 598, 612, 612, 613, 613, 623, 1123, 1128, 1128, 1129, 1130, 1136, 1142, 1144, 1144, 1146, 1146, 1146, 1149, 1149, 1149, 1150, 1150, 1150, 1203, 1203, 1204, 1224, 1256, 1259, 1354, 1355, 1355, 1364, 1365, 1365, 2352, 2352, 2353, 2355, 2358, 2359, 2387, 2387, 2391, 2392, 2410, 2411, 2412, 2412, 2415, 2415, 2416, 2424, 2424, 2424, 2424, 2429, 2436, 2437], "L": [101, 101, 101, 101, 132, 132, 155, 155, 178, 178, 178, 178, 227, 227, 227, 227, 244, 244, 281, 281, 281, 281, 340, 340, 403, 403, 403, 403, 472, 472, 580, 580, 582, 582, 582, 582, 613, 613, 613, 613, 615, 615, 1125, 1125, 1125, 1125, 1135, 1135, 1144, 1144, 1144, 1144, 1146, 1146, 1150, 1150, 1150, 1150, 1150, 1150, 1212, 1212, 1212, 1212, 1252, 1252, 1359, 1359, 1360, 1360, 1360, 1360, 2352, 2352, 2355, 2355, 2355, 2355, 2389, 2389, 2389, 2389, 2409, 2409, 2411, 2411, 2411, 2411, 2426, 2426, 2426, 2426, 2428, 2428, 2434, 2434]}, "dispersion_cm-1": {"(ζ, 0, 0)": {"ζ = 0": [0, 0, 0, 102, 102, 102, 174, 174, 174, 198, 198, 198, 206, 206, 236, 236, 236, 236, 251, 251, 310, 310, 310, 376, 399, 399, 410, 410, 454, 490, 576, 576, 576, "…", 2416, 2418, 2418, 2423, 2435, 2435, 2435, 2444], "ζ = 1/2": [40, 40, 91, 104, 129, 129, 137, 182, 182, 194, 194, 196, 204, 204, 235, 235, 239, 246, 252, 272, 305, "…", 2421, 2421, 2426, 2431, 2431, 2435, 2441], "ζ = 1": [57, 57, 82, 84, 144, 154, 154, 185, 185, 196, 200, 200, 201, 201, 227, 227, 245, 252, 258, 298, 301, "…", 2424, 2424, 2424, 2424, 2429, 2436, 2437]}, "(ζ, ζ, 0)": {"ζ = 0": [0, 0, 0, 102, 102, 102, 174, 174, 174, 198, 198, 198, 206, 206, 236, 236, 236, 236, 251, 251, 310, 310, 310, 376, 399, 399, 410, 410, 454, 490, 576, 576, 576, "…", 2416, 2418, 2418, 2423, 2435, 2435, 2435, 2444], "ζ = 1/2": [58, 97, 112, 117, 118, 132, 134, 162, 178, 183, 197, 199, 213, 214, 229, "…", 2427, 2427, 2430, 2430, 2431, 2438], "ζ = 1": [57, 57, 82, 84, 144, 154, 154, 185, 185, 196, 200, 200, 201, 201, 227, 227, 245, 252, 258, 298, 301, "…", 2424, 2424, 2424, 2424, 2429, 2436, 2437]}, "(ζ, ζ, ζ)": {"ζ = 0": [0, 0, 0, 102, 102, 102, 174, 174, 174, 198, 198, 198, 206, 206, 236, 236, 236, 236, 251, 251, 310, 310, 310, 376, 399, 399, 410, 410, 454, 490, 576, 576, 576, "…", 2416, 2418, 2418, 2423, 2435, 2435, 2435, 2444], "ζ = 1/4*": [57, 57, 77, 110, 110, 120, 164, 172, 172, 185, 194, 194, 211, 211, 235, 235, 238, 243, 260, 260, 302, 302, 317, "…", 2420, 2427, 2433, 2433, 2433, 2442], "ζ = 1/2": [101, 101, 101, 101, 132, 132, 155, 155, 178, 178, 178, 178, 227, 227, 227, 227, 244, 244, 281, 281, 281, 281, 340, 340, 403, 403, 403, 403, 472, 472, 580, 580, 582, 582, 582, 582, 613, 613, 613, 613, 615, 615, 1125, 1125, 1125, 1125, "…", 2409, 2409, 2411, 2411, 2411, 2411, 2426, 2426, 2426, 2426, 2428, 2428, 2434, 2434]}}, "density_of_states": {"bin_width_cm-1": 200, "percent_of_modes": [12, 15, 11, 6, 0, 19, 12, 0, 0, 0, 0, 10, 15]}, "mean_frequency_cm-1": 1127, "mean_frequency_by_element_cm-1": {"Y": 154, "B": 593, "H": 1342}, "debye_temperature_of_the_mean_frequency_K": 2162, "widest_gap_cm-1": 985, "branch_groups": [{"branches": 24, "range_cm-1": [0, 376], "kinetic_energy_percent": {"H": 39, "B": 38, "Y": 24}}, {"branches": 4, "range_cm-1": [392, 410], "kinetic_energy_percent": {"B": 71, "H": 24}}, {"branches": 2, "range_cm-1": [454, 490], "kinetic_energy_percent": {"B": 77, "H": 19}}, {"branches": 6, "range_cm-1": [575, 590], "kinetic_energy_percent": {"H": 94}}, {"branches": 6, "range_cm-1": [598, 625], "kinetic_energy_percent": {"H": 95}}, {"branches": 18, "range_cm-1": [1123, 1151], "kinetic_energy_percent": {"H": 92}}, {"branches": 4, "range_cm-1": [1203, 1224], "kinetic_energy_percent": {"H": 83, "B": 17}}, {"branches": 2, "range_cm-1": [1243, 1261], "kinetic_energy_percent": {"H": 88, "B": 12}}, {"branches": 6, "range_cm-1": [1354, 1365], "kinetic_energy_percent": {"H": 100}}, {"branches": 6, "range_cm-1": [2350, 2359], "kinetic_energy_percent": {"H": 100}}, {"branches": 4, "range_cm-1": [2383, 2392], "kinetic_energy_percent": {"H": 92}}, {"branches": 14, "range_cm-1": [2409, 2444], "kinetic_energy_percent": {"H": 91}}], "zero_point_energy_meV_per_atom": 209.6, "vibrational_free_energy_meV_per_atom": {"50 K": 210, "100 K": 209, "200 K": 205, "298 K": 198, "600 K": 156, "1000 K": 66}, "vibrational_entropy_J_per_K_mol_atoms": {"50 K": 0.5, "100 K": 2.1, "200 K": 5.6, "298 K": 8.8, "600 K": 17.2, "1000 K": 25.9}, "isochoric_heat_capacity_J_per_K_mol_atoms": {"50 K": 1.2, "100 K": 3.5, "200 K": 6.8, "298 K": 9.3, "600 K": 14.9, "1000 K": 19.3}, "isochoric_specific_heat_at_298_K_J_per_g_K": 1.11, "mean_on_site_force_constant_N_per_m": {"Y": 176, "B": 506, "H": 143}, "rms_displacement_along_one_axis_at_298_K_Å": {"Y": 0.093, "B": 0.132, "H": 0.195}, "rms_displacement_along_one_axis_at_0_K_Å": {"Y": 0.041, "B": 0.077, "H": 0.149}}, "ground_state": {"method": "r²SCAN", "program": "dft", "energy_above_hull_meV_per_atom": 0, "magnetic_order": "none"}, "notes_on_the_results": {"notes": ["The optical frequencies at Γ are without the shift of the longitudinal modes, which takes none above the highest.", "The zone's boundary is listed only where a wave doubles the cell. The softest mode there has 75% of its kinetic energy on Y and 17% on B, and moves the atoms mostly across the wavevector."]}, "run_times": {"this_property": ["r²SCAN single point (32 atoms, 4×4×4 k-mesh): 10 s on 4 vCPUs (AMD EPYC).", "r²SCAN single point, 52 runs: from 8 s (32 atoms, 4×4×4 k-mesh) to 37 s (128 atoms, 16 k-points) on 16 vCPUs (AMD EPYC), summing to 19 min.", "r²SCAN DFPT permittivity and Born charges with their ground state (32 atoms, 3×3×3 k-mesh, further k-points of its own for the field's response): 10 s on 16 vCPUs (AMD EPYC).", "phonopy, phonon spectrum and thermal properties from given force constants (32 atoms): 9 s on 4 vCPUs (AMD EPYC).", "phonopy, phonon density of states from given force constants (32 atoms): 7 s on 4 vCPUs (AMD EPYC).", "phonopy, phonon dispersion from given force constants (32 atoms): 4 s on 4 vCPUs (AMD EPYC).", "Together these used 5.1 vCPU-hours."]}}